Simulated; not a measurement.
{"material": "amorphous Zn₄₁In₂₉Si₂₃Sn₇ oxide", "family": "amorphous oxide semiconductors", "design": {"base": "Zn", "second": "Si", "second_percent": 23, "third": "In", "third_percent": 29, "fourth": "Sn", "fourth_percent": 7}, "nominal_atomic_percent": {"In": 11.86, "O": 59.1, "Si": 9.41, "Sn": 2.86, "Zn": 16.77}, "method": "One cell of this glass, which learned potentials quenched from the melt and DFT then relaxed. One cell's values scatter about the glass's. Springs kept the hot anions from pairing. So fast a quench leaves more disorder than a real glass has, and the composition may really crystallise or unmix. VASP then calculated the cells in r²SCAN+rVV10 at one k-point, without spin. A cell counts as relaxed if no force is over 0.15 eV/Å. A learned potential proposes how the ions follow a strain or a field, and directions in which it slides are pinned. That can leave one cell's modulus a fifth too high. The moduli are Voigt's averages, an upper bound. Neighbours are counted within 1.32 times the cation's usual distance to its three nearest anions, and their means are over the cations. The mean bond length averages each kind of bond's median. The formation energy is from the elements' crystals and molecules, whose runs had their own cutoff and k-meshes, with no correction. The electrons' responses are plain r²SCAN's. ε∞ is from our DFT code, by perturbation theory on a 3×3×3 mesh, with the cells as VASP had relaxed them. The ions' part of κ is VASP's, with Born charges from a finite field at one k-point. The spectrum is VASP's, of independent electrons on a 3×3×3 mesh, with the empty bands raised by HSE06's shift. Tauc's line is fitted where α is 30,000 to 200,000 per cm, and no gap is given where it ends well below the cells' lowest transitions. The index is at 633 nm, from our DFT code's ε∞, with that spectrum's dispersion.", "check_against_measurements": {"summary": "Against measurements on dense films and bulk glasses of oxides and oxynitrides, this method's mean error, and its root-mean-square error in a change, were: density 1% low and 5% (45 cases); Young's modulus 18% low and 21% (29 cases); index 1% high and 3% (34 cases); dielectric constant κ 3% low and 37% (76 cases); Tauc gap 13% low and 23% (31 cases, and 1 with no value). Over amorphous materials of all sorts, they were 1% high and 2% for 50 bond lengths, and 1% high and 13% for 53 coordination numbers. No formation energy or thermal conductivity was compared. Those cases had ε∞ from VASP's finite field at one k-point, so the index and κ with our DFT code's ε∞ haven't been compared with measurements.", "properties": {"density": {"bar": "met", "least_change_taken_as_resolved": "12%"}, "Young's modulus": {"bar": "missed, with an error in a change of 21% (23% among films), against a bar of 11% and 64% for predicting no change", "least_change_taken_as_resolved": "26%"}, "refractive index": {"bar": "missed, with an error in a change of 4.1% among films, against a bar of 3.5% and 19% for predicting no change", "least_change_taken_as_resolved": "7%"}, "dielectric constant κ": {"bar": "missed, with an error in a change of 37% (45% among films), against a bar of 15% and 90% for predicting no change", "least_change_taken_as_resolved": "57%"}, "mean bond length": {"bar": "missed, with an error in a change of 2.7% among films, against a bar of 2% and 22% for predicting no change", "least_change_taken_as_resolved": "4%"}, "mean coordination number": {"bar": "missed, with an error in a change of 13% (15% among films), against a bar of 10% and 69% for predicting no change", "least_change_taken_as_resolved": "17%"}}}, "atoms_in_the_cell": {"In": 12, "O": 61, "Si": 10, "Sn": 3, "Zn": 17}, "density_g_per_cm3": 5.161, "youngs_modulus_gpa": 94.264, "mean_coordination": 4.762, "mean_bond_length_angstrom": 1.991, "formation_energy_ev_per_atom": -2.041, "static_dielectric_constant": 10.426, "refractive_index": 1.917, "bulk_modulus_gpa": 85.806, "shear_modulus_gpa": 35.79, "electronic_dielectric_constant": 3.547, "hse06_gap_between_levels_at_gamma_ev": 2.786, "failures": [], "structure_from_the_learned_potential": {"cubic_cell_side_angstrom": 10.988, "positions_angstrom": {"In": [[9.69, 3.175, 10.542], [0.25, 8.947, 1.787], [2.784, 10.941, 8.62], [3.467, 2.36, 6.204], [1.853, 5.31, 5.903], [5.143, 8.051, 9.695], [2.915, 10.685, 2.337], [9.768, 2.717, 4.98], [2.636, 3.706, 9.29], [6.542, 7.043, 2.29], [5.057, 5.105, 7.222], [10.334, 5.714, 3.085]], "O": [[2.02, 8.823, 6.315], [5.373, 1.644, 10.624], [10.133, 5.142, 10.682], [4.513, 4.574, 10.075], [4.466, 9.543, 5.767], [9.806, 7.646, 9.508], [0.806, 2.627, 9.477], [8.908, 10.399, 8.316], [2.891, 0.394, 10.814], [5.345, 1.46, 5.55], [9.803, 9.835, 0.384], [6.393, 0.242, 7.983], [3.721, 6.279, 5.743], [6.794, 6.423, 6.562], [2.973, 6.237, 1.052], [10.4, 8.793, 3.65], [7.38, 10.552, 10.406], [9.056, 6.164, 5.229], [7.796, 8.382, 1.044], [3.849, 9.251, 8.609], [2.628, 0.418, 6.438], [0.874, 10.908, 1.817], [10.76, 4.267, 6.055], [10.828, 7.014, 1.308], [4.584, 6.737, 8.297], [4.94, 8.076, 0.73], [1.531, 2.055, 2.809], [6.288, 3.72, 8.341], [7.721, 0.036, 1.785], [2.31, 10.123, 4.142], [6.64, 5.473, 4.04], [4.495, 7.179, 3.002], [9.061, 2.309, 8.82], [0.865, 6.523, 4.379], [7.737, 3.23, 0.47], [7.777, 10.765, 5.119], [3.102, 2.877, 0.476], [1.643, 5.503, 9.694], [9.756, 8.919, 6.205], [0.213, 6.592, 6.938], [9.985, 1.151, 3.43], [2.088, 3.494, 4.799], [2.498, 8.71, 1.71], [10.459, 1.315, 6.297], [1.064, 4.575, 2.35], [4.38, 0.959, 1.907], [7.728, 2.921, 5.856], [9.033, 5.347, 7.804], [3.604, 4.077, 2.89], [5.153, 3.856, 5.424], [3.66, 1.883, 8.379], [10.625, 1.875, 0.885], [7.298, 7.864, 4.217], [9.389, 3.9, 3.35], [0.7, 10.839, 9.06], [6.799, 2.472, 3.5], [8.445, 6.019, 1.997], [5.981, 5.094, 1.455], [3.002, 4.155, 7.263], [6.893, 8.686, 8.648], [7.312, 6.27, 10.077]], "Si": [[2.048, 3.575, 3.165], [3.969, 1.475, 0.418], [7.398, 6.466, 5.07], [7.386, 10.235, 8.781], [3.669, 7.578, 1.651], [2.923, 10.04, 5.604], [0.137, 1.319, 2.312], [6.303, 2.718, 5.046], [8.21, 9.919, 0.7], [9.947, 5.579, 6.504]], "Sn": [[0.374, 8.198, 5.366], [4.14, 4.585, 1.008], [8.974, 6.74, 0.177]], "Zn": [[6.526, 4.479, 10.284], [7.606, 4.089, 2.413], [3.931, 7.949, 6.952], [4.586, 5.487, 4.173], [0.961, 1.019, 10.643], [7.772, 6.92, 8.272], [7.955, 0.847, 3.507], [8.089, 3.476, 7.709], [10.804, 1.687, 8.103], [5.601, 1.916, 8.668], [7.001, 1.475, 0.639], [8.672, 9.135, 4.504], [9.327, 10.818, 6.465], [0.033, 6.18, 9.015], [10.319, 9.51, 9.338], [6.014, 10.691, 6.045], [1.086, 5.604, 0.549]]}}, "structure_relaxed_by_dft": {"cubic_cell_side_angstrom": 10.97, "positions_angstrom": {"In": [[9.685, 3.165, 10.517], [0.246, 8.929, 1.768], [2.79, 10.911, 8.612], [3.459, 2.36, 6.198], [1.856, 5.314, 5.907], [5.185, 8.012, 9.686], [2.906, 10.658, 2.333], [9.769, 2.715, 4.967], [2.623, 3.691, 9.279], [6.525, 7.034, 2.28], [5.051, 5.101, 7.224], [10.312, 5.72, 3.081]], "O": [[2.01, 8.813, 6.325], [5.365, 1.653, 10.612], [10.093, 5.137, 10.647], [4.502, 4.553, 10.046], [4.453, 9.521, 5.754], [9.756, 7.627, 9.462], [0.802, 2.609, 9.477], [8.9, 10.408, 8.296], [2.89, 0.38, 10.814], [5.333, 1.458, 5.53], [9.791, 9.824, 0.364], [6.374, 0.255, 7.961], [3.717, 6.277, 5.738], [6.785, 6.418, 6.558], [2.97, 6.222, 1.05], [10.369, 8.759, 3.628], [7.358, 10.541, 10.383], [9.039, 6.164, 5.217], [7.785, 8.372, 1.037], [3.863, 9.228, 8.626], [2.622, 0.422, 6.43], [0.87, 10.888, 1.813], [10.751, 4.268, 6.031], [10.804, 7.003, 1.289], [4.561, 6.713, 8.308], [4.945, 8.058, 0.743], [1.524, 2.05, 2.815], [6.286, 3.718, 8.324], [7.714, 0.042, 1.782], [2.277, 10.091, 4.138], [6.632, 5.45, 4.034], [4.479, 7.162, 3.009], [9.052, 2.288, 8.802], [0.87, 6.518, 4.372], [7.736, 3.23, 0.462], [7.763, 10.745, 5.11], [3.086, 2.867, 0.483], [1.636, 5.489, 9.677], [9.747, 8.912, 6.2], [0.21, 6.588, 6.929], [9.961, 1.134, 3.442], [2.083, 3.496, 4.797], [2.487, 8.691, 1.702], [10.464, 1.322, 6.281], [1.063, 4.574, 2.343], [4.381, 0.96, 1.924], [7.725, 2.915, 5.832], [9.023, 5.326, 7.791], [3.605, 4.063, 2.885], [5.146, 3.855, 5.432], [3.642, 1.878, 8.374], [10.588, 1.872, 0.897], [7.272, 7.853, 4.2], [9.387, 3.897, 3.344], [0.708, 10.81, 9.039], [6.779, 2.477, 3.478], [8.426, 6.013, 1.998], [5.972, 5.085, 1.445], [2.99, 4.151, 7.259], [6.898, 8.682, 8.608], [7.268, 6.289, 10.061]], "Si": [[2.046, 3.572, 3.162], [3.965, 1.472, 0.432], [7.377, 6.457, 5.06], [7.375, 10.233, 8.756], [3.663, 7.563, 1.654], [2.909, 10.021, 5.598], [0.129, 1.314, 2.321], [6.292, 2.719, 5.03], [8.199, 9.909, 0.691], [9.932, 5.574, 6.488]], "Sn": [[0.379, 8.197, 5.345], [4.131, 4.576, 0.999], [8.946, 6.733, 0.175]], "Zn": [[6.522, 4.471, 10.268], [7.601, 4.08, 2.402], [3.928, 7.937, 6.962], [4.573, 5.474, 4.17], [0.953, 0.996, 10.649], [7.804, 6.925, 8.254], [7.929, 0.852, 3.501], [8.082, 3.45, 7.689], [10.796, 1.641, 8.104], [5.586, 1.923, 8.654], [6.994, 1.479, 0.637], [8.654, 9.116, 4.491], [9.311, 10.817, 6.441], [0.029, 6.165, 8.99], [10.306, 9.481, 9.29], [6.003, 10.665, 6.028], [1.075, 5.584, 0.546]]}}, "run_times": ["r²SCAN response to a field in our DFT code, 4 runs (100 to 103 atoms): 27 to 36 s each on one H100."]}